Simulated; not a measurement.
{"material": "Mo₀.₇₅W₀.₂₅Te₂ on PbI₂", "family": "stacked monolayers of unlike semiconductors", "design": {"first": "PbI2", "second": "Mo0.75W0.25Te2"}, "what": "The band offsets of one monolayer on another. The barrier for an electron is the second sheet's conduction edge less the first's, and for a hole the first's valence edge less the second's. Where a sheet's two faces are of different elements, the one named last faces the other sheet. A polar sheet's free structure may be given either way up. No sheet's stability was tested. Structures are Cartesian, in Å.", "method": "The programs are VASP 6.6.1 (our patched build r9) and our DFT code, both without spin polarisation. Each free sheet is relaxed in r²SCAN+rVV10 in VASP, within its structure type, after a rough relaxation in PBEsol. Its band edges against the vacuum are from HSE06 in VASP, plus a shift by spin–orbit coupling. Its r²SCAN edges, which are given for comparison, are also VASP's, without the coupling. For PbI₂, the spin–orbit shift is the difference between HSE06's bands with and without the coupling, in our DFT code. That sheet's bands are then interpolated onto a finer k-mesh, with the help of r²SCAN's bands with the coupling, also from our DFT code. For Mo₀.₇₅W₀.₂₅Te₂, the spin–orbit shift is from r²SCAN in VASP. A slightly strained common cell gives the spacing, the binding and the dipole that joining makes, which is added to the offsets. The stack is relaxed in r²SCAN+rVV10 in VASP, with no dipole correction. Its binding and dipole are from single points in r²SCAN+rVV10 in our DFT code, with a dipole correction and without spin–orbit coupling. The common cell stands for a twisted or incommensurate stack, on which the spacing and binding depend. The sheets' mixing of states and screening of each other are left out, as are excitons, and an alloy is one ordered cell. The check against measurements used only VASP, with spin–orbit shifts from r²SCAN, so the steps in our DFT code are untested against measurement.", "check_against_measurements": {"summary": "No barrier for electrons was scored against a measurement in this family. Five between dichalcogenides of Mo, W or Pt were missed by 0.07 eV on average (Baranowski 2017, Li 2021, Catanzaro 2023, Zhao 2024, Zhang 2025). The one that was found for another sheet, from MoS₂ into BN, is converted from two measurements for holes that disagree (Xing 2020, Huberich 2026), and the calculation is 1.3 eV under their mean. The barrier for holes failed its check, mostly through doubtful measurements that it missed by up to 2.8 eV, as from WSe₂ into SnS₂ (Zribi 2019). It was 0.4 to 0.5 eV too small into BN from three dichalcogenides (Ulstrup 2019, Sushko 2020, Magorrian 2022), and 0.4 too large from MoSe₂ into PbI₂ (Xiao 2020). From WS₂ into GaS it is 0.97 eV, against 0.58 for stoichiometric GaS and 0.92 for a sulphur-poor film (Lu 2021). The least change below is a guess from those misses. No binding energy was checked.", "properties": {"barrier for electrons": {"bar": "unchecked", "least_change_taken_as_resolved": "0.6 eV"}}, "failed": {"barrier for holes": "an error in a change of 1.12 eV, against a bar of 0.35 and 1.07 for predicting no change, mostly through three doubtful measurements among nine"}}, "warnings": ["The telluride alloy is in its prismatic form. Grown crystals with over about 8% of W are distorted semimetals instead (Rhodes et al., arXiv:1610.02480)."], "first": {"name": "PbI2", "formula": "PbI2", "structure_type": "octahedra, like CdI₂", "edges_against_the_facing_vacuum_eV": {"r2SCAN": {"valence": -6.648, "conduction": -3.652}, "HSE06": {"valence": -6.923, "conduction": -3.611}, "HSE06_with_spin_orbit_shift": {"valence": -6.747, "conduction": -4.297}}, "edges_in_this_cell's_zone": ["0.29 Å⁻¹ from Γ", "Γ"], "gap_eV": 2.45, "least_direct_gap_eV": 2.702, "vacuum_rise_from_far_to_facing_side_eV": 0.0, "before_relaxing": {"symbols": ["I", "Pb", "I"], "cell": [[4.4902, 0.0, 0.0], [-2.2451, 3.888627, 0.0], [0.0, 0.0, 17.543427]], "positions": [[0.0, 2.592418, 7.0], [0.0, 0.0, 8.771713], [2.2451, 1.296209, 10.543427]]}, "relaxed": {"symbols": ["I", "Pb", "I"], "cell": [[4.564774, 0.0, 0.0], [-2.282387, 3.95321, 0.0], [0.0, 0.0, 17.767776]], "positions": [[-0.0, 2.635473, 7.0], [-0.0, 0.0, 8.883888], [2.282387, 1.317737, 10.767776]]}}, "second": {"name": "Mo0.75W0.25Te2", "formula": "Mo3WTe8", "structure_type": "trigonal prisms, with the metals ordered in a 2×2 cell", "edges_against_the_facing_vacuum_eV": {"r2SCAN": {"valence": -4.986, "conduction": -3.826}, "HSE06": {"valence": -5.167, "conduction": -3.675}, "HSE06_with_spin_orbit_shift": {"valence": -5.002, "conduction": -3.675}}, "edges_in_this_cell's_zone": ["K", "K"], "gap_eV": 1.328, "least_direct_gap_eV": 1.328, "vacuum_rise_from_far_to_facing_side_eV": 0.0, "before_relaxing": {"symbols": ["Te", "Mo", "Te", "Te", "Mo", "Te", "Te", "Mo", "Te", "Te", "W", "Te"], "cell": [[7.1788, 0.0, 0.0], [-3.5894, 6.217023, 0.0], [0.0, 0.0, 17.58497]], "positions": [[0.0, 2.072341, 7.0], [0.0, 0.0, 8.792485], [0.0, 2.072341, 10.58497], [-1.7947, 5.180853, 7.0], [-1.7947, 3.108512, 8.792485], [-1.7947, 5.180853, 10.58497], [3.5894, 2.072341, 7.0], [3.5894, 0.0, 8.792485], [3.5894, 2.072341, 10.58497], [1.7947, 5.180853, 7.0], [1.7947, 3.108512, 8.792485], [1.7947, 5.180853, 10.58497]]}, "relaxed": {"symbols": ["Te", "Mo", "Te", "Te", "Mo", "Te", "Te", "Mo", "Te", "Te", "W", "Te"], "cell": [[7.085791, 0.0, 0.0], [-3.542896, 6.136475, 0.0], [0.0, 0.0, 17.594649]], "positions": [[-0.000804, 2.045028, 7.001864], [-3.540286, 6.134969, 8.797324], [-0.000804, 2.045028, 10.592785], [-1.771448, 5.113729, 7.0], [-1.771448, 3.071251, 8.797324], [-1.771448, 5.113729, 10.594649], [3.543699, 2.045028, 7.001864], [-0.00261, 6.134969, 8.797324], [3.543699, 2.045028, 10.592785], [1.771448, 5.114657, 7.001864], [1.771448, 3.068238, 8.797324], [1.771448, 5.114657, 10.592785]]}}, "alignment": "type II, with electrons in PbI₂ and holes in Mo₀.₇₅W₀.₂₅Te₂, 0.68 eV apart", "barriers_from_first_into_second_eV": {"electron": 0.652, "hole": -1.774}, "stack": {"principal_strains": [[0.0135, 0.0135], [-0.0129, -0.0129]], "spacing_A": 3.866, "rigid_binding_meV_per_A2": 11.57, "rise_of_second_sheet_by_the_dipole_eV": 0.03, "before_relaxing": {"symbols": ["I", "Pb", "I", "I", "Pb", "I", "I", "Pb", "I", "I", "Pb", "I", "I", "Pb", "I", "I", "Pb", "I", "I", "Pb", "I", "I", "Pb", "I", "I", "Pb", "I", "I", "Pb", "I", "I", "Pb", "I", "I", "Pb", "I", "I", "Pb", "I", "I", "Pb", "I", "I", "Pb", "I", "I", "Pb", "I", "Te", "Mo", "Te", "Te", "Mo", "Te", "Te", "Mo", "Te", "Te", "W", "Te", "Te", "Mo", "Te", "Te", "Mo", "Te", "Te", "Mo", "Te", "Te", "W", "Te", "Te", "Mo", "Te", "Te", "Mo", "Te", "Te", "Mo", "Te", "Te", "W", "Te", "Te", "Mo", "Te", "Te", "Mo", "Te", "Te", "Mo", "Te", "Te", "W", "Te", "Te", "Mo", "Te", "Te", "Mo", "Te", "Te", "Mo", "Te", "Te", "W", "Te", "Te", "Mo", "Te", "Te", "Mo", "Te", "Te", "Mo", "Te", "Te", "W", "Te", "Te", "Mo", "Te", "Te", "Mo", "Te", "Te", "Mo", "Te", "Te", "W", "Te"], "cell": [[18.504778, 0.0, 0.0], [-9.252389, 16.025608, 0.0], [0.0, 0.0, 24.989425]], "positions": [[-0.0, 2.670934, 7.0], [0.0, 0.0, 8.883888], [2.313097, 1.335468, 10.767776], [-2.313097, 6.677336, 7.0], [-2.313097, 4.006402, 8.883888], [-0.0, 5.34187, 10.767776], [-4.626195, 10.683738, 7.0], [-4.626194, 8.012804, 8.883888], [-2.313097, 9.348272, 10.767776], [-6.939292, 14.69014, 7.0], [-6.939292, 12.019206, 8.883888], [-4.626195, 13.354673, 10.767776], [4.626194, 2.670934, 7.0], [4.626194, 0.0, 8.883888], [6.939292, 1.335468, 10.767776], [2.313097, 6.677336, 7.0], [2.313097, 4.006402, 8.883888], [4.626194, 5.34187, 10.767776], [-0.0, 10.683738, 7.0], [-0.0, 8.012804, 8.883888], [2.313097, 9.348272, 10.767776], [-2.313097, 14.69014, 7.0], [-2.313097, 12.019206, 8.883888], [-0.0, 13.354673, 10.767776], [9.252389, 2.670934, 7.0], [9.252389, 0.0, 8.883888], [11.565486, 1.335468, 10.767776], [6.939292, 6.677336, 7.0], [6.939292, 4.006402, 8.883888], [9.252389, 5.34187, 10.767776], [4.626194, 10.683738, 7.0], [4.626194, 8.012804, 8.883888], [6.939292, 9.348272, 10.767776], [2.313097, 14.69014, 7.0], [2.313097, 12.019206, 8.883888], [4.626194, 13.354673, 10.767776], [13.878583, 2.670934, 7.0], [13.878583, 0.0, 8.883888], [16.19168, 1.335468, 10.767776], [11.565486, 6.677336, 7.0], [11.565486, 4.006402, 8.883888], [13.878583, 5.34187, 10.767776], [9.252389, 10.683738, 7.0], [9.252389, 8.012804, 8.883888], [11.565486, 9.348272, 10.767776], [6.939292, 14.69014, 7.0], [6.939292, 12.019206, 8.883888], [9.252389, 13.354673, 10.767776], [12.206828, 3.222323, 17.987561], [2.952565, 13.909045, 16.192101], [12.206828, 3.222323, 14.39664], [2.292655, 15.814046, 17.989425], [12.864866, 1.312438, 16.192101], [2.292655, 15.814046, 14.394776], [9.562089, 5.512735, 17.987561], [0.31292, 16.195045, 16.192101], [9.562089, 5.512735, 14.39664], [8.900904, 2.077119, 17.987561], [10.223273, 3.604059, 16.192101], [8.900904, 2.077119, 14.39664], [6.919749, 7.801068, 17.987561], [6.917875, 2.462183, 16.192101], [6.919749, 7.801068, 14.39664], [6.257964, 4.367183, 17.989425], [7.577787, 5.891183, 16.192101], [6.257964, 4.367183, 14.394776], [4.275009, 10.09148, 17.987561], [4.27823, 4.748183, 16.192101], [4.275009, 10.09148, 14.39664], [3.613824, 6.655864, 17.987561], [4.936194, 8.182804, 16.192101], [3.613824, 6.655864, 14.39664], [5.597979, 0.932951, 17.987561], [-3.656284, 11.619673, 16.192101], [5.597979, 0.932951, 14.39664], [-4.316195, 13.524673, 17.989425], [-2.996372, 15.048673, 16.192101], [-4.316195, 13.524673, 14.394776], [2.95324, 3.223362, 17.987561], [-6.295929, 13.905673, 16.192101], [2.95324, 3.223362, 14.39664], [-6.960334, 15.813354, 17.987561], [3.614424, 1.314686, 16.192101], [-6.960334, 15.813354, 14.39664], [1.632669, 12.379813, 17.987561], [1.630795, 7.040928, 16.192101], [1.632669, 12.379813, 14.39664], [0.970885, 8.945928, 17.989425], [2.290707, 10.469928, 16.192101], [0.970885, 8.945928, 14.394776], [-1.01207, 14.670225, 17.987561], [-1.00885, 9.326928, 16.192101], [-1.01207, 14.670225, 14.39664], [-1.673255, 11.234609, 17.987561], [-0.350886, 12.761549, 16.192101], [-1.673255, 11.234609, 14.39664], [0.310899, 5.511696, 17.987561], [0.309026, 0.17281, 16.192101], [0.310899, 5.511696, 14.39664], [-0.350885, 2.077811, 17.989425], [0.968938, 3.60181, 16.192101], [-0.350885, 2.077811, 14.394776], [-2.33384, 7.802107, 17.987561], [16.174158, 2.45881, 16.192101], [-2.33384, 7.802107, 14.39664], [15.509753, 4.366491, 17.987561], [-1.672655, 5.893431, 16.192101], [15.509753, 4.366491, 14.39664], [8.241518, 14.669186, 17.987561], [8.239645, 9.3303, 16.192101], [8.241518, 14.669186, 14.39664], [7.579734, 11.235301, 17.989425], [8.899557, 12.7593, 16.192101], [7.579734, 11.235301, 14.394776], [14.849168, 0.933989, 17.987561], [5.6, 11.6163, 16.192101], [14.849168, 0.933989, 14.39664], [4.935594, 13.523981, 17.987561], [6.257963, 15.050921, 16.192101], [4.935594, 13.523981, 14.39664], [-4.97618, 10.090441, 17.987561], [13.526724, 4.751555, 16.192101], [-4.97618, 10.090441, 14.39664], [12.866813, 6.656556, 17.989425], [14.186636, 8.180555, 16.192101], [12.866813, 6.656556, 14.394776], [10.883859, 12.380852, 17.987561], [10.887079, 7.037555, 16.192101], [10.883859, 12.380852, 14.39664], [10.222674, 8.945236, 17.987561], [11.545043, 10.472176, 16.192101], [10.222674, 8.945236, 14.39664]]}, "relaxed": {"symbols": ["I", "Pb", "I", "I", "Pb", "I", "I", "Pb", "I", "I", "Pb", "I", "I", "Pb", "I", "I", "Pb", "I", "I", "Pb", "I", "I", "Pb", "I", "I", "Pb", "I", "I", "Pb", "I", "I", "Pb", "I", "I", "Pb", "I", "I", "Pb", "I", "I", "Pb", "I", "I", "Pb", "I", "I", "Pb", "I", "Te", "Mo", "Te", "Te", "Mo", "Te", "Te", "Mo", "Te", "Te", "W", "Te", "Te", "Mo", "Te", "Te", "Mo", "Te", "Te", "Mo", "Te", "Te", "W", "Te", "Te", "Mo", "Te", "Te", "Mo", "Te", "Te", "Mo", "Te", "Te", "W", "Te", "Te", "Mo", "Te", "Te", "Mo", "Te", "Te", "Mo", "Te", "Te", "W", "Te", "Te", "Mo", "Te", "Te", "Mo", "Te", "Te", "Mo", "Te", "Te", "W", "Te", "Te", "Mo", "Te", "Te", "Mo", "Te", "Te", "Mo", "Te", "Te", "W", "Te", "Te", "Mo", "Te", "Te", "Mo", "Te", "Te", "Mo", "Te", "Te", "W", "Te"], "cell": [[18.504778, 0.0, 0.0], [-9.252389, 16.025608, 0.0], [0.0, 0.0, 25.214047]], "positions": [[0.000951, 2.669135, 7.000734], [-0.000941, 0.001352, 8.858707], [2.313149, 1.341238, 10.720886], [-2.312982, 6.677974, 7.000944], [-2.313648, 4.006704, 8.856315], [-0.00728, 5.338762, 10.696223], [-4.625338, 10.681993, 7.000725], [-4.627135, 8.01411, 8.858634], [-2.313018, 9.354014, 10.720432], [-6.939156, 14.690854, 7.00088], [11.565244, 12.019478, 8.856284], [-4.633413, 13.351485, 10.69618], [4.624543, 2.669973, 7.00008], [4.625661, 0.001317, 8.854718], [6.946047, 1.337215, 10.718327], [2.313423, 6.67943, 7.001289], [2.314828, 4.00358, 8.856026], [4.626736, 5.337708, 10.721926], [-0.001552, 10.682799, 7.000069], [-0.000455, 8.014145, 8.854659], [2.319941, 9.349912, 10.718626], [-2.312701, 14.6922, 7.001312], [-2.311497, 12.016411, 8.855983], [0.000549, 13.350526, 10.72212], [9.253327, 2.669187, 7.000761], [9.25156, 0.001412, 8.858649], [11.565427, 1.341405, 10.720759], [6.939442, 6.678002, 7.000883], [6.938916, 4.006625, 8.856377], [9.2452, 5.33861, 10.696182], [4.627096, 10.681988, 7.000704], [4.625266, 8.014241, 8.858698], [6.93924, 9.354062, 10.72078], [2.313129, 14.690817, 7.000902], [2.312757, 12.01933, 8.856258], [4.61911, 13.351605, 10.696048], [13.876984, 2.669953, 7.0], [13.878229, 0.001458, 8.854753], [16.198428, 1.336972, 10.71864], [11.565867, 6.679543, 7.001315], [11.567175, 4.003333, 8.856073], [13.879287, 5.33772, 10.721948], [9.250774, 10.682699, 7.000059], [9.251869, 8.014171, 8.854566], [11.572276, 9.349897, 10.718767], [6.939652, 14.69228, 7.001377], [6.940981, 12.016333, 8.856124], [9.252787, 13.350504, 10.721769], [12.210739, 3.222611, 18.205588], [2.949036, 13.907533, 16.399351], [12.207941, 3.225054, 14.574738], [2.291606, 15.814828, 18.211074], [12.861257, 1.312655, 16.392692], [2.292291, 15.806253, 14.577746], [9.562775, 5.512295, 18.210967], [9.565378, 0.170325, 16.392051], [9.565688, 5.516064, 14.602531], [8.898246, 2.074669, 18.206632], [10.225834, 3.598749, 16.397196], [8.903114, 2.077161, 14.574021], [6.919337, 7.801727, 18.207153], [6.918571, 2.462068, 16.390178], [6.92092, 7.792998, 14.580428], [6.256087, 4.364583, 18.208808], [7.574124, 5.888707, 16.399272], [6.262859, 4.365522, 14.570983], [4.273142, 10.091197, 18.205754], [4.279875, 4.749015, 16.38856], [4.277704, 10.094267, 14.573845], [3.616709, 6.6546, 18.207099], [4.934868, 8.183601, 16.390477], [3.607853, 6.659622, 14.578259], [5.597649, 0.936434, 18.207968], [-3.653878, 11.615677, 16.396945], [5.592324, 0.930019, 14.58273], [-4.315443, 13.52338, 18.214047], [-2.993892, 15.052695, 16.402058], [-4.31211, 13.526907, 14.599697], [2.95512, 3.225912, 18.205691], [-6.298622, 13.903715, 16.399269], [2.953005, 3.227378, 14.574279], [-6.962044, 15.813356, 18.207952], [3.610845, 1.315827, 16.392992], [-6.961275, 15.805031, 14.580911], [1.631839, 12.376965, 18.205676], [1.633449, 7.045918, 16.401983], [1.638691, 12.37793, 14.573946], [0.969192, 8.949645, 18.211015], [2.290985, 10.469066, 16.39], [0.963642, 8.943235, 14.579971], [-1.00887, 14.670714, 18.207347], [-1.011659, 9.327416, 16.392731], [-1.016956, 14.676475, 14.579205], [-1.67141, 11.234786, 18.205244], [-0.349082, 12.762487, 16.388089], [-1.674136, 11.236627, 14.574508], [0.312173, 5.510369, 18.210908], [0.308511, 0.174389, 16.392043], [0.316345, 5.513812, 14.601705], [-0.352323, 2.076858, 18.209316], [0.971354, 3.596912, 16.396861], [-0.347486, 2.079109, 14.571397], [-2.335307, 7.803889, 18.207715], [16.175198, 2.458051, 16.390022], [-2.334849, 7.796185, 14.580432], [15.507065, 4.363116, 18.205645], [-1.676368, 5.891499, 16.398674], [15.513333, 4.363578, 14.573998], [8.246439, 14.668377, 18.207503], [8.236024, 9.331543, 16.392562], [8.238022, 14.674245, 14.579157], [7.582116, 11.236012, 18.208666], [8.900395, 12.759817, 16.388849], [7.579473, 11.238431, 14.571411], [14.846894, 0.939083, 18.208208], [5.603097, 11.61162, 16.397059], [14.841654, 0.93253, 14.582472], [4.935862, 13.5219, 18.211414], [6.261091, 15.055793, 16.40267], [4.938479, 13.525073, 14.60208], [-4.976254, 10.089353, 18.206537], [13.527729, 4.752956, 16.388794], [-4.972289, 10.091716, 14.574304], [12.870339, 6.656098, 18.210456], [-4.318989, 8.181214, 16.392049], [12.862301, 6.661827, 14.576218], [10.881633, 12.379592, 18.206018], [10.890437, 7.042089, 16.402136], [10.888126, 12.380541, 14.574221], [10.219919, 8.94783, 18.20821], [11.545422, 10.47172, 16.391087], [10.214851, 8.94173, 14.583078]]}}, "run_times": ["HSE06 bands of a free sheet in our DFT code, on 12×12 k-points (3 atoms): 80 s on 16 vCPUs (Intel Xeon).", "HSE06 bands of a free sheet with spin–orbit coupling in our DFT code, on 12×12 k-points (3 atoms): 552 s on 16 vCPUs (Intel Xeon).", "r²SCAN bands of a free sheet with spin–orbit coupling in our DFT code, on 24×24 k-points (3 atoms): 36 s on 16 vCPUs (Intel Xeon).", "single point in r²SCAN+rVV10, in our DFT code, 2 runs (84 to 132 atoms): 71 to 97 s each on 32 vCPUs (AMD EPYC, Intel Xeon).", "single point in r²SCAN+rVV10, in our DFT code (48 atoms): 49 s on 16 vCPUs (AMD EPYC)."]}